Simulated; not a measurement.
{"formula": "Dy2GeO5", "space_group": "C2/c", "property": "refractive index and optical absorption", "method": {"name": "r²SCAN by independent particles, moved to HSE06's gap, without excitons, local fields, phonons or spin–orbit coupling", "program": "our DFT code", "known_error": "We have no test with 4f electrons held in the core, and in our tests on 54 other crystals with direct gaps over 1.2 eV, it missed the refractive index measured below the gap by 3% on average."}, "notes": ["The 4f electrons of Dy are held in the core, so every transition from or to them is missing, and the real crystal can absorb light below these onsets.", "The remaining notes are on the crystal's structure and ground state.", "Dy is calculated as trivalent, with its 4f electrons held in the core, so their moment and levels are left out. Its PAW file is pslibrary's, regenerated with an added f projector that was set by agreement with VASP.", "The gap in r²SCAN is usually too narrow, but the 4f levels that are left out, above all Pr's and Tb's, can really lie inside a wide gap, and make the real one narrower still."], "structure": {"cell": {"a": 14.886, "b": 6.802, "c": 10.418, "beta": 121.99}, "sites": [["Dy", "8f", 0.0347, 0.2422, 0.4628], ["Dy", "8f", 0.1367, 0.1324, 0.8354], ["Ge", "8f", 0.1848, 0.405, 0.3101], ["O", "8f", 0.0177, 0.0983, 0.8987], ["O", "8f", 0.0831, 0.5015, 0.1376], ["O", "8f", 0.1155, 0.2001, 0.32], ["O", "8f", 0.1965, 0.1537, 0.6742], ["O", "8f", 0.2042, 0.4292, 0.9505]], "relaxed_in": "r²SCAN", "starting_structure": "a calculated one from the Materials Project"}, "values": {"refractive_index_at_long_wavelengths": 1.83, "electronic_permittivity": 3.33, "refractive_index_at_589_nm": 1.85, "refractive_index_at_589_nm_by_polarisation": {"along b": 1.83, "nearly perpendicular to the ab plane": 1.85, "at 4° from a": 1.86}, "birefringence_at_long_wavelengths": 0.027, "birefringence_at_589_nm": 0.028, "abbe_number": 51, "onset_of_direct_absorption_at_1_per_μm_eV": 5.96, "onset_above_band_gap_eV": 0.2, "onset_of_direct_absorption_at_10_per_μm_eV": 6.79, "direct_absorption_at_589_nm_per_μm": 0, "efficiency_of_an_ideal_solar_cell_0.5_μm_thick_by_direct_absorption_percent": 0.0}, "ground_state": {"method": "r²SCAN", "program": "our DFT code", "energy_above_hull_meV_per_atom": 2, "magnetic_order_without_4f_moments": "none"}, "notes_on_the_results": {"notes": ["Every transition is moved up by 1.05 eV, which makes the least direct gap 5.75 eV, as in HSE06. That is also its band gap.", "The transition across r²SCAN's least direct gap, at Γ, is weak: its Kane energy 2|p|²/m is 0.89 eV, as a mean over polarisations. The first transition at that point whose mean Kane energy is 1 eV or more lies 0.22 eV higher.", "Some polarisation reaches 1 per μm at 5.77 eV, and at 6.13 eV all of them do, a spread of 0.36 eV. The first polarisation lies at 6° from c and the last at 7° from a, 71° apart.", "Up to 13 eV, the mean ε₂, smoothed by 0.1 eV, has peaks of 4.7 at 9.1 eV and 4.4 at 11.5 eV.", "The onsets share the error of HSE06's gap. In our tests on crystals other than halides to which it gave 4 to 6 eV, HSE06 missed 14 measured band gaps by 0.4 eV on average, nearly always too narrow, and 28 edges of absorption by as much, either way."]}, "run_times": {"this_property": ["Our DFT code, HSE06 single point with band energies (32 atoms, 12 k-points, bands at 5 k-points): 4.3 min on 16 vCPUs (AMD EPYC).", "Our DFT code, r²SCAN single point with independent-particle optics (32 atoms, 45 k-points, 268 bands, k·p interpolation between the k-points): 76 s on 16 vCPUs (AMD EPYC).", "Our DFT code, r²SCAN single point with independent-particle optics (32 atoms, 45 k-points, 1 k-point for the optics, 101 empty bands): 24 s on 16 vCPUs (AMD EPYC).", "Together these used 96 vCPU-minutes."]}}